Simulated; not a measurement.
{"material": "PtZn on Ge(110)", "family": "metallic compounds on silicon and germanium", "design": {"semiconductor": "Ge", "face": "(110)", "contact": "PtZn"}, "name": "PtZn on Ge(110)", "semiconductor": "Ge", "semiconductor_face": "(110)", "contact": "PtZn", "contact_structure": "relaxed from COD 1522602", "contact_space_group": "P4/mmm", "spin": "none, so any magnetic order is left out", "terminating_element": null, "segregated_element": null, "method": "Periodic cells of alternating semiconductor and contact, each with two interfaces and its own orientation of the contact, which takes the strain. The learned potential PET-MAD chose each cell's endings and arrangement. Our DFT code then relaxed all but the semiconductor's middle in r²SCAN (PAW, 480 eV). A barrier joins r²SCAN's Fermi level to the bulk's HSE06 band edges through the electrostatic potential in that middle, with spin–orbit coupling in the valence edge. It and the interface energy are means of the cell's two interfaces. The interface energy is against the bulk semiconductor and the strained contact, whose strain energy is the learned potential's, at the chemical potentials given, which are in the middle of any range that is left free, and against the pure element for any added atoms. That with no reservoir has each cell at the potentials that favour it least, of those that the two crystals allow. A relaxation has settled once its forces are under 0.12 eV/Å and the next step promises under 0.03 eV, or once they are under 0.35 eV/Å and two steps have gained under 0.03 eV.", "check_against_measurements": {"summary": "This method failed its comparison with measurements on such contacts. Against published barriers of 12 compound contacts on Si and Ge, half of them sputtered nitrides and most with one reading, it was 0.30 eV off (root mean square). The difference between two contacts was 0.36 eV off, which is worse than the 0.26 eV of predicting none, and had the right sign in only 7 of 18 pairs that differ by 0.2 eV or more. Three of the nitrides, including the worst miss, had an amorphous layer at the interface, which the calculation lacks, but it fails without them too. SiGe and interface energies are unchecked. So these values are this method's, and aren't known to be a real contact's.", "properties": {}}, "known_limit": "In the comparison with measurements, six of the seven contacts on Ge whose electron barriers were calculated under 0.35 eV measure 0.49 to 0.60 eV. So a low calculated electron barrier on Ge, or a high one for holes, is probably not a real contact's.", "notes": ["every interface is clean and at 0 K; the search lets the outer 3 to 4 Å of each crystal mix, which for a reactive metal can take up most or all of the contact, as that may be only 11 Å thick", "the search is short and can miss the lowest arrangement, and the barriers have no image lowering or band bending", "the k-mesh is shifted to leave out the zone's centre, so states at a band's very edge aren't sampled; a negative barrier means that the Fermi level lies in the band, and its size is rough", "VASP supplied the band edges' small steps from the k-mesh to the true extrema, and the spin–orbit shift"], "caution": "Some of these results are doubtful; see the notes after them.", "electron_barrier_eV": 0.54, "hole_barrier_eV": 0.11, "hse06_band_gap_eV": 0.65, "interface_energy_J_per_m2": 0.6, "interface_energy_with_no_reservoir_J_per_m2": 1.07, "values_are": "means over the cells", "cells_without_a_result": 0, "barrier_standard_error_eV": 0.07, "barrier_standard_error_is": "from the 0.14 eV by which such a contact's cells usually scatter", "chemical_potentials_against_the_elements_eV": {"Ge": 0.0, "Pt": -0.63, "Zn": -0.63}, "cells": [{"contact_face": "(001)", "contact_strains_percent": [5.4, -0.6], "area_angstrom2": 68.3, "formula": "Ge78Pt38Zn32", "electron_barrier_eV": 0.55, "hole_barrier_eV": 0.1, "interface_energy_J_per_m2": 0.6, "k_mesh": [6, 2, 1], "largest_force_eV_per_angstrom": 0.034, "relaxation_settled": true, "thickest_mixed_layer_angstrom": 0.0, "contact_atoms": 70, "contact_atoms_over_3.6_angstrom_from_the_semiconductors": 44, "structure_from_the_learned_potential": {"lattice_angstrom": [[0.0, 5.676, 0.0], [-12.04, 0.0, 0.0], [3.005, -0.02, 40.853]], "species": ["Zn", "Zn", "Zn", "Zn", "Zn", "Zn", "Zn", "Zn", "Pt", "Pt", "Pt", "Pt", "Pt", "Pt", "Pt", "Ge", "Ge", "Ge", "Ge", "Ge", "Ge", "Ge", "Ge", "Ge", "Ge", "Ge", "Ge", "Ge", "Ge", "Ge", "Ge", "Ge", "Ge", "Ge", "Ge", "Ge", "Ge", "Ge", "Ge", "Ge", "Ge", "Ge", "Ge", "Ge", "Ge", "Ge", "Ge", "Ge", "Ge", "Ge", "Ge", "Ge", "Ge", "Ge", "Ge", "Ge", "Ge", "Ge", "Ge", "Ge", "Ge", "Ge", "Ge", "Ge", "Ge", "Ge", "Ge", "Ge", "Ge", "Ge", "Ge", "Ge", "Ge", "Ge", "Ge", "Ge", "Ge", "Ge", "Ge", "Ge", "Ge", "Ge", "Ge", "Ge", "Ge", "Ge", "Ge", "Ge", "Ge", "Ge", "Ge", "Ge", "Ge", "Pt", "Pt", "Pt", "Pt", "Pt", "Pt", "Pt", "Zn", "Zn", "Zn", "Zn", "Zn", "Zn", "Zn", "Zn", "Pt", "Pt", "Pt", "Pt", "Pt", "Pt", "Pt", "Pt", "Zn", "Zn", "Zn", "Zn", "Zn", "Zn", "Zn", "Zn", "Pt", "Pt", "Pt", "Pt", "Pt", "Pt", "Pt", "Pt", "Zn", "Zn", "Zn", "Zn", "Zn", "Zn", "Zn", "Zn", "Pt", "Pt", "Pt", "Pt", "Pt", "Pt", "Pt", "Pt"], "cartesian_positions_angstrom": [[-10.052, 1.821, -15.637], [-7.024, 1.816, -15.513], [-0.981, 1.813, -15.512], [-3.976, 1.724, -15.412], [-6.972, 4.586, -15.471], [-1.032, 4.587, -15.471], [-10.052, 4.527, -15.546], [-3.982, 4.577, -15.262], [-11.438, 0.333, -13.951], [-8.624, 0.336, -13.975], [-11.563, 3.149, -13.773], [-8.505, 3.156, -13.793], [-2.232, 0.46, -13.679], [-5.78, 0.457, -13.685], [-4.013, 2.576, -13.062], [-4.005, 4.896, -12.427], [-10.02, 1.774, -12.448], [-1.71, 2.493, -12.284], [-6.321, 2.491, -12.297], [-0.69, 4.796, -12.239], [-7.333, 4.801, -12.258], [-4.012, 0.124, -10.101], [-10.029, 1.258, -10.048], [-1.947, 1.504, -9.998], [-6.079, 1.503, -10.006], [-0.055, 5.622, -9.984], [-7.966, 5.615, -9.993], [-4.014, 4.338, -8.089], [-10.031, 2.788, -8.081], [-5.989, 2.877, -8.004], [-2.038, 2.88, -8.001], [-8.021, 4.211, -8.007], [-0.002, 4.21, -8.004], [-2.007, 1.419, -6.02], [-10.033, 1.419, -6.02], [-6.02, 1.419, -6.02], [0.0, 0.0, -6.02], [-8.027, 0.0, -6.02], [-4.013, 0.0, -6.02], [0.0, 4.257, -4.013], [-8.027, 4.257, -4.013], [-4.013, 4.257, -4.013], [-10.033, 2.838, -4.013], [-6.02, 2.838, -4.013], [-2.007, 2.838, -4.013], [-10.033, 1.419, -2.007], [-6.02, 1.419, -2.007], [-2.007, 1.419, -2.007], [-8.027, 0.0, -2.007], [-4.013, 0.0, -2.007], [0.0, 0.0, -2.007], [-8.027, 4.257, 0.0], [-4.013, 4.257, 0.0], [0.0, 4.257, 0.0], [-6.02, 2.838, 0.0], [-2.007, 2.838, 0.0], [-10.033, 2.838, 0.0], [-6.02, 1.419, 2.007], [-2.007, 1.419, 2.007], [-10.033, 1.419, 2.007], [-4.013, 0.0, 2.007], [0.0, 0.0, 2.007], [-8.027, 0.0, 2.007], [-4.013, 4.257, 4.013], [0.0, 4.257, 4.013], [-8.027, 4.257, 4.013], [-2.007, 2.838, 4.013], [-10.033, 2.838, 4.013], [-6.02, 2.838, 4.013], [-2.007, 1.419, 6.02], [-10.033, 1.419, 6.02], [-6.02, 1.419, 6.02], [0.0, 0.0, 6.02], [-8.027, 0.0, 6.02], [-4.013, 0.0, 6.02], [-8.026, 4.206, 8.001], [-0.008, 4.208, 8.004], [-2.039, 2.875, 8.004], [-5.99, 2.879, 8.001], [-4.013, 4.335, 8.086], [-10.038, 2.786, 8.081], [-0.063, 5.612, 9.988], [-7.972, 5.617, 9.977], [-6.078, 1.496, 9.994], [-1.945, 1.505, 10.007], [-10.039, 1.251, 10.042], [-4.01, 0.121, 10.095], [-7.337, 4.792, 12.229], [-0.683, 4.795, 12.254], [-6.314, 2.487, 12.281], [-1.708, 2.481, 12.304], [-4.012, 4.892, 12.417], [-10.038, 1.759, 12.443], [-4.016, 2.578, 13.066], [-5.793, 0.449, 13.664], [-2.244, 0.444, 13.681], [-11.56, 3.141, 13.777], [-8.498, 3.14, 13.759], [-8.621, 0.322, 13.949], [-11.436, 0.323, 13.971], [-4.037, 4.551, 15.253], [-10.01, 4.51, 15.539], [-6.985, 4.571, 15.464], [-1.047, 4.568, 15.467], [-7.038, 1.799, 15.507], [-0.997, 1.8, 15.509], [-4.045, 1.699, 15.41], [-10.009, 1.809, 15.632], [-8.49, 0.324, 17.175], [-5.502, 0.315, 17.052], [-2.561, 0.315, 17.015], [-11.541, 0.324, 17.143], [-8.447, 3.187, 17.191], [-5.472, 3.178, 17.051], [-2.59, 3.177, 17.024], [-11.586, 3.187, 17.157], [-10.024, 1.762, 18.77], [-6.94, 1.746, 18.803], [-4.024, 1.74, 18.763], [-1.088, 1.744, 18.711], [-10.024, 4.587, 18.784], [-6.941, 4.595, 18.826], [-4.024, 4.599, 18.775], [-1.088, 4.596, 18.733], [-8.527, 0.336, 20.422], [-5.473, 0.335, 20.494], [-2.506, 0.335, 20.423], [-11.58, 0.336, 20.35], [-8.527, 3.167, 20.422], [-5.463, 3.165, 20.488], [-2.506, 3.164, 20.423], [-11.59, 3.166, 20.357], [-10.114, 1.746, 22.043], [-7.03, 1.76, 22.077], [-3.926, 1.743, 22.136], [-0.99, 1.74, 22.085], [-10.114, 4.594, 22.022], [-7.03, 4.585, 22.064], [-3.926, 4.594, 22.115], [-0.99, 4.598, 22.074], [-8.563, 0.321, 23.668], [-5.512, 0.32, 23.702], [-2.453, 0.314, 23.828], [-11.55, 0.315, 23.794], [-8.606, 3.183, 23.653], [-5.468, 3.183, 23.689], [-2.423, 3.175, 23.823], [-11.58, 3.176, 23.794]]}, "structure_relaxed_in_r2scan": {"lattice_angstrom": [[0.0, 5.676, 0.0], [-12.04, 0.0, 0.0], [3.018, 0.009, 40.762]], "species": ["Zn", "Zn", "Zn", "Zn", "Zn", "Zn", "Zn", "Zn", "Pt", "Pt", "Pt", "Pt", "Pt", "Pt", "Pt", "Ge", "Ge", "Ge", "Ge", "Ge", "Ge", "Ge", "Ge", "Ge", "Ge", "Ge", "Ge", "Ge", "Ge", "Ge", "Ge", "Ge", "Ge", "Ge", "Ge", "Ge", "Ge", "Ge", "Ge", "Ge", "Ge", "Ge", "Ge", "Ge", "Ge", "Ge", "Ge", "Ge", "Ge", "Ge", "Ge", "Ge", "Ge", "Ge", "Ge", "Ge", "Ge", "Ge", "Ge", "Ge", "Ge", "Ge", "Ge", "Ge", "Ge", "Ge", "Ge", "Ge", "Ge", "Ge", "Ge", "Ge", "Ge", "Ge", "Ge", "Ge", "Ge", "Ge", "Ge", "Ge", "Ge", "Ge", "Ge", "Ge", "Ge", "Ge", "Ge", "Ge", "Ge", "Ge", "Ge", "Ge", "Ge", "Pt", "Pt", "Pt", "Pt", "Pt", "Pt", "Pt", "Zn", "Zn", "Zn", "Zn", "Zn", "Zn", "Zn", "Zn", "Pt", "Pt", "Pt", "Pt", "Pt", "Pt", "Pt", "Pt", "Zn", "Zn", "Zn", "Zn", "Zn", "Zn", "Zn", "Zn", "Pt", "Pt", "Pt", "Pt", "Pt", "Pt", "Pt", "Pt", "Zn", "Zn", "Zn", "Zn", "Zn", "Zn", "Zn", "Zn", "Pt", "Pt", "Pt", "Pt", "Pt", "Pt", "Pt", "Pt"], "cartesian_positions_angstrom": [[-10.053, 1.822, -15.556], [-7.036, 1.816, -15.445], [-0.989, 1.816, -15.447], [-4.0, 1.698, -15.397], [-6.976, 4.553, -15.419], [-1.049, 4.55, -15.419], [-10.056, 4.486, -15.453], [-4.001, 4.54, -15.22], [-11.463, 0.313, -13.909], [-8.624, 0.313, -13.93], [-11.573, 3.135, -13.68], [-8.501, 3.142, -13.702], [-2.253, 0.437, -13.657], [-5.793, 0.444, -13.654], [-4.018, 2.579, -13.06], [-4.036, 4.887, -12.364], [-10.022, 1.739, -12.407], [-1.734, 2.517, -12.256], [-6.301, 2.528, -12.249], [-0.702, 4.78, -12.177], [-7.336, 4.787, -12.183], [-4.013, 0.117, -10.058], [-10.03, 1.288, -10.002], [-1.954, 1.492, -9.986], [-6.075, 1.488, -9.986], [-0.056, 5.635, -9.952], [-7.973, 5.628, -9.951], [-4.014, 4.323, -8.066], [-10.033, 2.813, -8.049], [-5.992, 2.871, -7.996], [-2.034, 2.874, -7.996], [-8.017, 4.207, -7.989], [-0.009, 4.21, -7.991], [-2.007, 1.419, -6.02], [-10.033, 1.419, -6.02], [-6.02, 1.419, -6.02], [0.0, 0.0, -6.02], [-8.027, 0.0, -6.02], [-4.013, 0.0, -6.02], [0.0, 4.257, -4.013], [-8.027, 4.257, -4.013], [-4.013, 4.257, -4.013], [-10.033, 2.838, -4.013], [-6.02, 2.838, -4.013], [-2.007, 2.838, -4.013], [-10.033, 1.419, -2.007], [-6.02, 1.419, -2.007], [-2.007, 1.419, -2.007], [-8.027, 0.0, -2.007], [-4.013, 0.0, -2.007], [0.0, 0.0, -2.007], [-8.027, 4.257, 0.0], [-4.013, 4.257, 0.0], [0.0, 4.257, 0.0], [-6.02, 2.838, 0.0], [-2.007, 2.838, 0.0], [-10.033, 2.838, 0.0], [-6.02, 1.419, 2.007], [-2.007, 1.419, 2.007], [-10.033, 1.419, 2.007], [-4.013, 0.0, 2.007], [0.0, 0.0, 2.007], [-8.027, 0.0, 2.007], [-4.013, 4.257, 4.013], [0.0, 4.257, 4.013], [-8.027, 4.257, 4.013], [-2.007, 2.838, 4.013], [-10.033, 2.838, 4.013], [-6.02, 2.838, 4.013], [-2.007, 1.419, 6.02], [-10.033, 1.419, 6.02], [-6.02, 1.419, 6.02], [0.0, 0.0, 6.02], [-8.027, 0.0, 6.02], [-4.013, 0.0, 6.02], [-8.018, 4.212, 7.992], [-0.01, 4.209, 7.991], [-2.035, 2.874, 7.996], [-5.992, 2.876, 7.995], [-4.013, 4.325, 8.068], [-10.033, 2.816, 8.05], [-0.054, 5.632, 9.953], [-7.971, 5.639, 9.953], [-6.072, 1.496, 9.987], [-1.951, 1.493, 9.988], [-10.038, 1.291, 10.003], [-4.013, 0.123, 10.061], [-7.325, 4.786, 12.179], [-0.693, 4.794, 12.186], [-6.293, 2.523, 12.258], [-1.725, 2.533, 12.252], [-3.991, 4.894, 12.367], [-10.044, 1.745, 12.409], [-4.009, 2.586, 13.064], [-5.775, 0.444, 13.66], [-2.234, 0.451, 13.658], [-11.566, 3.149, 13.703], [-8.494, 3.142, 13.682], [-8.604, 0.319, 13.913], [-11.443, 0.32, 13.934], [-4.024, 4.544, 15.221], [-10.011, 4.492, 15.455], [-6.977, 4.557, 15.421], [-1.05, 4.559, 15.422], [-7.038, 1.823, 15.45], [-0.99, 1.823, 15.449], [-4.026, 1.702, 15.4], [-10.014, 1.83, 15.559], [-8.503, 0.333, 17.098], [-5.508, 0.322, 17.002], [-2.542, 0.321, 16.978], [-11.531, 0.332, 17.068], [-8.468, 3.193, 17.138], [-5.473, 3.18, 17.026], [-2.567, 3.184, 17.016], [-11.573, 3.194, 17.116], [-10.026, 1.765, 18.731], [-6.961, 1.749, 18.745], [-4.018, 1.733, 18.723], [-1.057, 1.743, 18.684], [-10.024, 4.597, 18.742], [-6.962, 4.603, 18.766], [-4.018, 4.618, 18.727], [-1.058, 4.609, 18.71], [-8.524, 0.344, 20.382], [-5.491, 0.344, 20.431], [-2.504, 0.342, 20.382], [-11.557, 0.344, 20.333], [-8.524, 3.175, 20.382], [-5.471, 3.175, 20.415], [-2.504, 3.172, 20.382], [-11.577, 3.175, 20.349], [-10.087, 1.75, 22.018], [-7.022, 1.765, 22.034], [-3.952, 1.744, 22.08], [-0.991, 1.734, 22.042], [-10.086, 4.604, 21.998], [-7.023, 4.597, 22.023], [-3.95, 4.609, 22.054], [-0.99, 4.619, 22.037], [-8.546, 0.334, 23.666], [-5.517, 0.333, 23.697], [-2.466, 0.323, 23.787], [-11.54, 0.324, 23.762], [-8.58, 3.194, 23.627], [-5.475, 3.196, 23.65], [-2.441, 3.186, 23.748], [-11.576, 3.182, 23.738]]}}, {"contact_face": "(100)", "contact_strains_percent": [4.3, -2.1], "area_angstrom2": 91.1, "formula": "Ge104Pt45Zn36", "electron_barrier_eV": 0.55, "hole_barrier_eV": 0.1, "interface_energy_J_per_m2": 0.58, "k_mesh": [4, 2, 1], "largest_force_eV_per_angstrom": 0.063, "relaxation_settled": true, "thickest_mixed_layer_angstrom": 1.1, "contact_atoms": 81, "contact_atoms_over_3.6_angstrom_from_the_semiconductors": 47, "structure_from_the_learned_potential": {"lattice_angstrom": [[4.013, 5.676, 0.0], [-12.04, 5.676, 0.0], [0.311, 1.777, 39.149]], "species": ["Pt", "Pt", "Pt", "Pt", "Pt", "Pt", "Pt", "Pt", "Pt", "Zn", "Zn", "Zn", "Zn", "Zn", "Zn", "Zn", "Zn", "Zn", "Pt", "Pt", "Pt", "Pt", "Pt", "Pt", "Pt", "Pt", "Pt", "Ge", "Ge", "Ge", "Ge", "Ge", "Ge", "Ge", "Ge", "Ge", "Ge", "Ge", "Ge", "Ge", "Ge", "Ge", "Ge", "Ge", "Ge", "Ge", "Ge", "Ge", "Ge", "Ge", "Ge", "Ge", "Ge", "Ge", "Ge", "Ge", "Ge", "Ge", "Ge", "Ge", "Ge", "Ge", "Ge", "Ge", "Ge", "Ge", "Ge", "Ge", "Ge", "Ge", "Ge", "Ge", "Ge", "Ge", "Ge", "Ge", "Ge", "Ge", "Ge", "Ge", "Ge", "Ge", "Ge", "Ge", "Ge", "Ge", "Ge", "Ge", "Ge", "Ge", "Ge", "Ge", "Ge", "Ge", "Ge", "Ge", "Ge", "Ge", "Ge", "Ge", "Ge", "Ge", "Ge", "Ge", "Ge", "Ge", "Ge", "Ge", "Ge", "Ge", "Ge", "Ge", "Ge", "Ge", "Ge", "Ge", "Ge", "Ge", "Ge", "Ge", "Ge", "Ge", "Ge", "Ge", "Ge", "Ge", "Ge", "Pt", "Ge", "Ge", "Ge", "Ge", "Pt", "Pt", "Pt", "Pt", "Pt", "Pt", "Pt", "Pt", "Zn", "Zn", "Zn", "Zn", "Zn", "Zn", "Zn", "Zn", "Zn", "Pt", "Pt", "Pt", "Pt", "Pt", "Pt", "Pt", "Pt", "Pt", "Zn", "Zn", "Zn", "Zn", "Zn", "Zn", "Zn", "Zn", "Zn", "Pt", "Pt", "Pt", "Pt", "Pt", "Pt", "Pt", "Pt", "Pt", "Zn", "Zn", "Zn", "Zn", "Zn", "Zn", "Zn", "Zn", "Zn"], "cartesian_positions_angstrom": [[-9.016, 6.406, -16.84], [-7.693, 10.909, -16.747], [-6.334, 7.56, -16.761], [0.33, 7.1, -16.7], [-2.348, 5.666, -16.707], [-1.003, 2.733, -16.682], [-5.023, 4.359, -16.698], [1.778, 4.025, -16.681], [-3.776, 8.756, -16.695], [1.096, 1.878, -15.462], [-7.11, 5.233, -15.477], [-0.218, 4.915, -15.343], [-1.795, 7.858, -15.348], [-8.234, 8.641, -15.286], [-5.793, 9.824, -15.291], [-3.016, 3.553, -15.168], [2.325, 6.296, -15.182], [-4.333, 6.48, -15.198], [-9.025, 6.392, -14.067], [-6.419, 7.223, -13.981], [-11.632, 5.559, -13.974], [0.222, 7.124, -13.778], [-2.231, 5.657, -13.783], [-0.63, 2.916, -13.682], [-5.389, 4.19, -13.692], [2.076, 4.004, -13.649], [-4.074, 8.771, -13.652], [-10.649, 7.492, -12.575], [-7.403, 5.286, -12.58], [0.046, 5.002, -12.479], [-2.045, 7.774, -12.483], [-3.634, 4.6, -12.058], [-2.389, 2.508, -12.051], [-8.075, 9.922, -12.02], [-5.965, 8.534, -12.024], [-10.099, 7.025, -10.162], [-7.957, 5.749, -10.164], [-0.039, 5.621, -10.049], [-1.964, 7.159, -10.052], [-2.029, 1.318, -9.96], [-3.986, 5.783, -9.961], [-5.978, 7.203, -9.961], [-8.065, 11.248, -9.957], [-10.057, 8.448, -8.098], [-8.001, 4.325, -8.1], [-6.0, 2.882, -8.04], [-0.018, 4.215, -8.041], [-2.027, 2.813, -8.027], [-3.99, 4.284, -8.028], [-5.991, 8.568, -7.972], [-8.054, 9.879, -7.971], [-6.02, 7.095, -6.02], [-2.007, 7.095, -6.02], [-10.033, 7.095, -6.02], [-2.007, 1.419, -6.02], [-8.027, 5.676, -6.02], [-4.013, 5.676, -6.02], [0.0, 0.0, -6.02], [0.0, 5.676, -6.02], [-8.027, 4.257, -4.013], [-4.013, 4.257, -4.013], [-8.027, 9.932, -4.013], [0.0, 4.257, -4.013], [-6.02, 8.514, -4.013], [-6.02, 2.838, -4.013], [2.007, 2.838, -4.013], [-2.007, 2.838, -4.013], [-6.02, 7.095, -2.007], [-2.007, 7.095, -2.007], [-10.033, 7.095, -2.007], [-2.007, 1.419, -2.007], [-8.027, 5.676, -2.007], [-4.013, 5.676, -2.007], [0.0, 0.0, -2.007], [0.0, 5.676, -2.007], [-8.027, 4.257, 0.0], [-4.013, 4.257, 0.0], [-8.027, 9.932, 0.0], [0.0, 4.257, 0.0], [-6.02, 8.514, 0.0], [-6.02, 2.838, 0.0], [2.007, 2.838, 0.0], [-2.007, 2.838, 0.0], [-6.02, 7.095, 2.007], [-2.007, 7.095, 2.007], [-10.033, 7.095, 2.007], [-2.007, 1.419, 2.007], [-8.027, 5.676, 2.007], [-4.013, 5.676, 2.007], [0.0, 0.0, 2.007], [0.0, 5.676, 2.007], [-8.027, 4.257, 4.013], [-4.013, 4.257, 4.013], [-8.027, 9.932, 4.013], [0.0, 4.257, 4.013], [-6.02, 8.514, 4.013], [-6.02, 2.838, 4.013], [2.007, 2.838, 4.013], [-2.007, 2.838, 4.013], [-6.02, 7.095, 6.02], [-2.007, 7.095, 6.02], [-10.033, 7.095, 6.02], [-2.007, 1.419, 6.02], [-8.027, 5.676, 6.02], [-4.013, 5.676, 6.02], [0.0, 0.0, 6.02], [0.0, 5.676, 6.02], [-8.034, 4.17, 7.946], [-8.039, 9.892, 8.029], [1.972, 2.852, 8.008], [-4.009, 4.26, 8.038], [-1.96, 2.891, 8.037], [0.015, 4.347, 8.064], [-1.994, 8.476, 8.076], [-6.045, 8.457, 8.079], [-8.08, 5.594, 9.876], [-10.059, 6.989, 9.896], [-3.978, 5.683, 10.035], [0.021, 5.863, 10.018], [-8.043, 11.265, 10.049], [-1.908, 1.498, 10.061], [-6.073, 6.998, 10.096], [-2.042, 7.253, 10.257], [-8.148, 4.217, 11.885], [0.672, 4.584, 11.97], [-10.185, 8.132, 12.027], [-4.384, 4.528, 12.175], [-2.152, 8.574, 12.331], [-7.873, 10.59, 12.478], [-1.68, 2.156, 12.483], [-6.402, 7.377, 12.558], [-2.088, 6.441, 13.461], [-5.794, 9.605, 13.675], [-8.412, 8.419, 13.674], [0.44, 1.407, 13.742], [1.978, 5.634, 13.784], [-0.85, 4.27, 13.836], [-7.27, 5.293, 13.884], [-3.514, 3.004, 13.883], [-4.58, 6.261, 13.92], [-9.374, 6.195, 15.116], [-3.93, 8.563, 15.214], [1.349, 3.451, 15.185], [-0.052, 6.468, 15.259], [-5.45, 4.037, 15.289], [-7.977, 10.499, 15.296], [-6.625, 7.367, 15.376], [-1.457, 2.139, 15.383], [-2.798, 5.086, 15.494], [-2.052, 7.454, 16.667], [-5.975, 9.574, 16.626], [-8.69, 8.285, 16.649], [0.671, 1.307, 16.667], [1.993, 5.595, 16.708], [-7.376, 5.095, 16.707], [-3.485, 2.95, 16.743], [-4.681, 6.344, 16.739], [-0.677, 4.302, 16.739], [1.34, 3.454, 18.154], [-0.031, 6.503, 18.16], [-6.699, 7.278, 18.131], [-7.994, 10.434, 18.136], [-1.381, 2.158, 18.161], [-2.715, 5.26, 18.154], [-4.02, 8.514, 18.107], [-9.372, 6.049, 18.112], [-5.415, 4.068, 18.12], [2.025, 5.668, 19.589], [-3.402, 3.106, 19.57], [-6.013, 9.453, 19.525], [0.654, 1.279, 19.551], [-0.685, 4.388, 19.588], [-2.033, 7.494, 19.558], [-7.406, 5.005, 19.572], [-8.692, 8.217, 19.516], [-4.715, 6.238, 19.563], [1.329, 3.514, 20.983], [0.019, 6.622, 20.997], [-6.705, 7.17, 20.953], [-7.993, 10.415, 21.008], [-1.359, 2.269, 21.011], [-2.708, 5.312, 20.972], [-4.046, 8.382, 20.982], [-9.407, 5.966, 20.999], [-5.431, 4.012, 20.979]]}, "structure_relaxed_in_r2scan": {"lattice_angstrom": [[4.013, 5.676, 0.0], [-12.04, 5.676, 0.0], [0.304, 1.764, 39.107]], "species": ["Pt", "Pt", "Pt", "Pt", "Pt", "Pt", "Pt", "Pt", "Pt", "Zn", "Zn", "Zn", "Zn", "Zn", "Zn", "Zn", "Zn", "Zn", "Pt", "Pt", "Pt", "Pt", "Pt", "Pt", "Pt", "Pt", "Pt", "Ge", "Ge", "Ge", "Ge", "Ge", "Ge", "Ge", "Ge", "Ge", "Ge", "Ge", "Ge", "Ge", "Ge", "Ge", "Ge", "Ge", "Ge", "Ge", "Ge", "Ge", "Ge", "Ge", "Ge", "Ge", "Ge", "Ge", "Ge", "Ge", "Ge", "Ge", "Ge", "Ge", "Ge", "Ge", "Ge", "Ge", "Ge", "Ge", "Ge", "Ge", "Ge", "Ge", "Ge", "Ge", "Ge", "Ge", "Ge", "Ge", "Ge", "Ge", "Ge", "Ge", "Ge", "Ge", "Ge", "Ge", "Ge", "Ge", "Ge", "Ge", "Ge", "Ge", "Ge", "Ge", "Ge", "Ge", "Ge", "Ge", "Ge", "Ge", "Ge", "Ge", "Ge", "Ge", "Ge", "Ge", "Ge", "Ge", "Ge", "Ge", "Ge", "Ge", "Ge", "Ge", "Ge", "Ge", "Ge", "Ge", "Ge", "Ge", "Ge", "Ge", "Ge", "Ge", "Ge", "Ge", "Ge", "Ge", "Ge", "Pt", "Ge", "Ge", "Ge", "Ge", "Pt", "Pt", "Pt", "Pt", "Pt", "Pt", "Pt", "Pt", "Zn", "Zn", "Zn", "Zn", "Zn", "Zn", "Zn", "Zn", "Zn", "Pt", "Pt", "Pt", "Pt", "Pt", "Pt", "Pt", "Pt", "Pt", "Zn", "Zn", "Zn", "Zn", "Zn", "Zn", "Zn", "Zn", "Zn", "Pt", "Pt", "Pt", "Pt", "Pt", "Pt", "Pt", "Pt", "Pt", "Zn", "Zn", "Zn", "Zn", "Zn", "Zn", "Zn", "Zn", "Zn"], "cartesian_positions_angstrom": [[-9.016, 6.415, -16.836], [-7.675, 10.95, -16.747], [-6.342, 7.535, -16.758], [0.312, 7.125, -16.681], [-2.325, 5.657, -16.69], [-1.0, 2.739, -16.663], [-5.031, 4.38, -16.676], [1.811, 4.04, -16.673], [-3.798, 8.753, -16.692], [1.116, 1.923, -15.452], [-7.135, 5.199, -15.466], [-0.186, 4.926, -15.323], [-1.826, 7.86, -15.328], [-8.206, 8.654, -15.252], [-5.815, 9.82, -15.261], [-3.019, 3.555, -15.107], [2.289, 6.327, -15.136], [-4.295, 6.465, -15.157], [-9.029, 6.4, -14.069], [-6.41, 7.172, -13.994], [-11.64, 5.612, -13.989], [0.183, 7.149, -13.746], [-2.203, 5.632, -13.751], [-0.612, 2.941, -13.68], [-5.408, 4.171, -13.688], [2.077, 4.01, -13.664], [-4.077, 8.771, -13.67], [-10.645, 7.501, -12.554], [-7.421, 5.286, -12.563], [0.042, 5.005, -12.454], [-2.048, 7.778, -12.457], [-3.642, 4.58, -12.047], [-2.376, 2.516, -12.046], [-8.06, 9.954, -12.049], [-5.982, 8.51, -12.054], [-10.113, 7.018, -10.142], [-7.948, 5.763, -10.145], [-0.041, 5.623, -10.027], [-1.968, 7.153, -10.032], [-2.029, 1.331, -9.947], [-3.994, 5.769, -9.95], [-5.962, 7.218, -9.965], [-8.086, 11.238, -9.958], [-10.057, 8.449, -8.082], [-8.004, 4.325, -8.087], [-6.01, 2.889, -8.026], [-0.012, 4.207, -8.026], [-2.027, 2.823, -8.013], [-3.996, 4.276, -8.016], [-5.992, 8.574, -7.968], [-8.055, 9.873, -7.968], [-6.02, 7.095, -6.02], [-2.007, 7.095, -6.02], [-10.033, 7.095, -6.02], [-2.007, 1.419, -6.02], [-8.027, 5.676, -6.02], [-4.013, 5.676, -6.02], [0.0, 0.0, -6.02], [0.0, 5.676, -6.02], [-8.027, 4.257, -4.013], [-4.013, 4.257, -4.013], [-8.027, 9.932, -4.013], [0.0, 4.257, -4.013], [-6.02, 8.514, -4.013], [-6.02, 2.838, -4.013], [2.007, 2.838, -4.013], [-2.007, 2.838, -4.013], [-6.02, 7.095, -2.007], [-2.007, 7.095, -2.007], [-10.033, 7.095, -2.007], [-2.007, 1.419, -2.007], [-8.027, 5.676, -2.007], [-4.013, 5.676, -2.007], [0.0, 0.0, -2.007], [0.0, 5.676, -2.007], [-8.027, 4.257, 0.0], [-4.013, 4.257, 0.0], [-8.027, 9.932, 0.0], [0.0, 4.257, 0.0], [-6.02, 8.514, 0.0], [-6.02, 2.838, 0.0], [2.007, 2.838, 0.0], [-2.007, 2.838, 0.0], [-6.02, 7.095, 2.007], [-2.007, 7.095, 2.007], [-10.033, 7.095, 2.007], [-2.007, 1.419, 2.007], [-8.027, 5.676, 2.007], [-4.013, 5.676, 2.007], [0.0, 0.0, 2.007], [0.0, 5.676, 2.007], [-8.027, 4.257, 4.013], [-4.013, 4.257, 4.013], [-8.027, 9.932, 4.013], [0.0, 4.257, 4.013], [-6.02, 8.514, 4.013], [-6.02, 2.838, 4.013], [2.007, 2.838, 4.013], [-2.007, 2.838, 4.013], [-6.02, 7.095, 6.02], [-2.007, 7.095, 6.02], [-10.033, 7.095, 6.02], [-2.007, 1.419, 6.02], [-8.027, 5.676, 6.02], [-4.013, 5.676, 6.02], [0.0, 0.0, 6.02], [0.0, 5.676, 6.02], [-8.027, 4.172, 7.939], [-8.034, 9.892, 8.025], [1.971, 2.861, 7.999], [-4.011, 4.249, 8.033], [-1.964, 2.892, 8.027], [0.011, 4.345, 8.057], [-1.997, 8.474, 8.07], [-6.04, 8.467, 8.062], [-8.082, 5.618, 9.857], [-10.056, 7.015, 9.896], [-3.983, 5.664, 10.041], [0.025, 5.862, 10.023], [-8.04, 11.281, 10.042], [-1.906, 1.509, 10.059], [-6.066, 7.006, 10.084], [-2.05, 7.239, 10.236], [-8.127, 4.272, 11.873], [0.661, 4.595, 12.001], [-10.175, 8.156, 12.034], [-4.405, 4.526, 12.209], [-2.169, 8.576, 12.306], [-7.851, 10.618, 12.474], [-1.716, 2.185, 12.482], [-6.365, 7.412, 12.544], [-2.069, 6.418, 13.404], [-5.744, 9.632, 13.663], [-8.357, 8.454, 13.642], [0.423, 1.441, 13.732], [2.004, 5.64, 13.773], [-0.914, 4.24, 13.842], [-7.226, 5.326, 13.874], [-3.612, 2.922, 13.895], [-4.53, 6.29, 13.927], [-9.37, 6.231, 15.058], [-3.916, 8.592, 15.211], [1.358, 3.463, 15.134], [-0.052, 6.406, 15.251], [-5.448, 4.06, 15.302], [-7.944, 10.503, 15.274], [-6.618, 7.392, 15.361], [-1.482, 2.13, 15.376], [-2.829, 5.05, 15.486], [-2.063, 7.433, 16.651], [-5.951, 9.582, 16.621], [-8.689, 8.302, 16.632], [0.67, 1.315, 16.655], [2.012, 5.583, 16.705], [-7.36, 5.131, 16.713], [-3.503, 2.925, 16.753], [-4.689, 6.356, 16.735], [-0.694, 4.292, 16.733], [1.333, 3.454, 18.137], [-0.031, 6.49, 18.151], [-6.702, 7.293, 18.122], [-7.976, 10.435, 18.125], [-1.386, 2.158, 18.155], [-2.724, 5.264, 18.145], [-4.005, 8.51, 18.099], [-9.37, 6.059, 18.097], [-5.42, 4.064, 18.111], [2.037, 5.664, 19.574], [-3.408, 3.106, 19.564], [-6.005, 9.451, 19.507], [0.649, 1.282, 19.529], [-0.693, 4.394, 19.573], [-2.023, 7.489, 19.547], [-7.414, 5.0, 19.559], [-8.699, 8.226, 19.488], [-4.723, 6.238, 19.551], [1.326, 3.521, 20.957], [0.034, 6.611, 20.981], [-6.719, 7.163, 20.926], [-7.98, 10.413, 20.99], [-1.365, 2.274, 20.998], [-2.718, 5.311, 20.959], [-4.044, 8.371, 20.961], [-9.416, 5.964, 20.975], [-5.445, 4.02, 20.962]]}}, {"contact_face": "(001)", "contact_strains_percent": [-0.6, -6.3], "area_angstrom2": 91.1, "formula": "Ge104Pt55Zn48", "electron_barrier_eV": 0.42, "hole_barrier_eV": 0.24, "interface_energy_J_per_m2": 0.56, "rough_electron_barriers_at_the_semiconductors_upper_and_lower_faces_from_the_field_in_its_middle_eV": [0.56, 0.27], "k_mesh": [4, 2, 1], "largest_force_eV_per_angstrom": 0.11, "relaxation_settled": true, "thickest_mixed_layer_angstrom": 0.0, "contact_atoms": 103, "contact_atoms_over_3.6_angstrom_from_the_semiconductors": 61, "structure_from_the_learned_potential": {"lattice_angstrom": [[8.027, 0.0, 0.0], [0.0, 11.351, 0.0], [2.012, 0.881, 42.103]], "species": ["Zn", "Zn", "Zn", "Zn", "Zn", "Zn", "Zn", "Zn", "Zn", "Zn", "Zn", "Zn", "Pt", "Pt", "Pt", "Pt", "Pt", "Pt", "Pt", "Pt", "Pt", "Pt", "Ge", "Ge", "Ge", "Ge", "Ge", "Ge", "Ge", "Ge", "Ge", "Ge", "Ge", "Ge", "Ge", "Ge", "Ge", "Ge", "Ge", "Ge", "Ge", "Ge", "Ge", "Ge", "Ge", "Ge", "Ge", "Ge", "Ge", "Ge", "Ge", "Ge", "Ge", "Ge", "Ge", "Ge", "Ge", "Ge", "Ge", "Ge", "Ge", "Ge", "Ge", "Ge", "Ge", "Ge", "Ge", "Ge", "Ge", "Ge", "Ge", "Ge", "Ge", "Ge", "Ge", "Ge", "Ge", "Ge", "Ge", "Ge", "Ge", "Ge", "Ge", "Ge", "Ge", "Ge", "Ge", "Ge", "Ge", "Ge", "Ge", "Ge", "Ge", "Ge", "Ge", "Ge", "Ge", "Ge", "Ge", "Ge", "Ge", "Ge", "Ge", "Ge", "Ge", "Ge", "Ge", "Ge", "Ge", "Ge", "Ge", "Ge", "Ge", "Ge", "Ge", "Ge", "Ge", "Ge", "Ge", "Ge", "Ge", "Ge", "Ge", "Ge", "Ge", "Ge", "Pt", "Pt", "Pt", "Pt", "Pt", "Pt", "Pt", "Pt", "Pt", "Zn", "Zn", "Zn", "Zn", "Zn", "Zn", "Zn", "Zn", "Zn", "Zn", "Zn", "Zn", "Pt", "Pt", "Pt", "Pt", "Pt", "Pt", "Pt", "Pt", "Pt", "Pt", "Pt", "Pt", "Zn", "Zn", "Zn", "Zn", "Zn", "Zn", "Zn", "Zn", "Zn", "Zn", "Zn", "Zn", "Pt", "Pt", "Pt", "Pt", "Pt", "Pt", "Pt", "Pt", "Pt", "Pt", "Pt", "Pt", "Zn", "Zn", "Zn", "Zn", "Zn", "Zn", "Zn", "Zn", "Zn", "Zn", "Zn", "Zn", "Pt", "Pt", "Pt", "Pt", "Pt", "Pt", "Pt", "Pt", "Pt", "Pt", "Pt", "Pt"], "cartesian_positions_angstrom": [[6.023, 10.757, -15.925], [2.01, 10.758, -15.925], [4.016, 1.256, -15.684], [8.03, 1.256, -15.684], [4.019, 5.099, -15.572], [8.028, 5.099, -15.572], [4.016, 8.944, -15.654], [2.01, 7.072, -15.592], [8.028, 8.944, -15.654], [6.023, 7.07, -15.591], [2.01, 3.141, -15.588], [6.024, 3.142, -15.587], [6.025, 0.895, -13.883], [2.011, 0.895, -13.883], [4.022, 3.027, -13.69], [0.01, 3.027, -13.69], [6.017, 9.443, -13.762], [2.014, 5.154, -13.675], [2.003, 9.445, -13.762], [4.019, 7.18, -13.687], [8.034, 7.18, -13.687], [6.028, 5.153, -13.66], [4.017, 10.842, -12.919], [8.029, 10.842, -12.919], [2.014, 7.587, -12.263], [6.027, 7.582, -12.264], [6.029, 2.684, -12.22], [2.016, 2.681, -12.218], [4.015, 5.041, -12.188], [0.012, 5.041, -12.188], [4.016, -0.001, -10.324], [8.029, -0.001, -10.324], [6.023, 1.433, -10.078], [2.01, 1.431, -10.076], [6.021, 7.057, -9.868], [2.007, 7.059, -9.866], [4.014, 5.668, -9.829], [8.028, 5.668, -9.829], [4.013, 10.035, -8.146], [8.026, 10.035, -8.146], [6.022, 2.778, -8.031], [2.009, 2.778, -8.031], [2.006, 8.614, -7.997], [6.02, 8.613, -7.998], [8.029, 4.162, -7.952], [4.016, 4.162, -7.952], [6.02, 7.095, -6.02], [6.02, 1.419, -6.02], [2.007, 7.095, -6.02], [2.007, 1.419, -6.02], [0.0, 0.0, -6.02], [0.0, 5.676, -6.02], [4.013, 0.0, -6.02], [4.013, 5.676, -6.02], [0.0, 9.932, -4.013], [0.0, 4.257, -4.013], [4.013, 9.932, -4.013], [4.013, 4.257, -4.013], [2.007, 2.838, -4.013], [2.007, 8.514, -4.013], [6.02, 2.838, -4.013], [6.02, 8.514, -4.013], [2.007, 1.419, -2.007], [2.007, 7.095, -2.007], [6.02, 1.419, -2.007], [6.02, 7.095, -2.007], [4.013, 5.676, -2.007], [4.013, 0.0, -2.007], [0.0, 5.676, -2.007], [0.0, 0.0, -2.007], [4.013, 4.257, 0.0], [4.013, 9.932, 0.0], [0.0, 4.257, 0.0], [0.0, 9.932, 0.0], [6.02, 8.514, 0.0], [6.02, 2.838, 0.0], [2.007, 8.514, 0.0], [2.007, 2.838, 0.0], [6.02, 7.095, 2.007], [6.02, 1.419, 2.007], [2.007, 7.095, 2.007], [2.007, 1.419, 2.007], [0.0, 0.0, 2.007], [0.0, 5.676, 2.007], [4.013, 0.0, 2.007], [4.013, 5.676, 2.007], [0.0, 9.932, 4.013], [0.0, 4.257, 4.013], [4.013, 9.932, 4.013], [4.013, 4.257, 4.013], [2.007, 2.838, 4.013], [2.007, 8.514, 4.013], [6.02, 2.838, 4.013], [6.02, 8.514, 4.013], [2.007, 1.419, 6.02], [2.007, 7.095, 6.02], [6.02, 1.419, 6.02], [6.02, 7.095, 6.02], [4.013, 5.676, 6.02], [4.013, 0.0, 6.02], [0.0, 5.676, 6.02], [0.0, 0.0, 6.02], [1.936, 2.91, 7.96], [6.088, 2.912, 7.959], [4.011, 4.206, 7.978], [4.011, 9.884, 8.015], [8.024, 9.882, 8.039], [6.015, 8.47, 8.084], [2.006, 8.47, 8.085], [8.026, 4.395, 8.119], [6.134, 1.386, 9.831], [1.893, 1.385, 9.833], [4.013, 0.164, 9.837], [4.01, 5.614, 9.937], [8.026, 11.178, 10.121], [5.955, 7.106, 10.157], [2.067, 7.108, 10.161], [8.025, 5.736, 10.262], [1.835, 2.228, 12.127], [6.196, 2.224, 12.127], [4.016, 4.484, 12.131], [4.017, 11.229, 12.239], [8.028, 10.38, 12.644], [5.647, 7.821, 12.614], [2.38, 7.824, 12.619], [8.028, 5.46, 12.804], [8.026, 7.938, 13.069], [4.016, 2.198, 13.383], [6.055, 4.215, 13.635], [1.974, 4.215, 13.636], [4.016, 9.35, 13.677], [1.964, 0.199, 13.668], [6.065, 0.198, 13.672], [4.014, 6.3, 13.746], [8.028, 2.202, 13.785], [4.013, 0.265, 15.48], [4.013, 4.115, 15.479], [2.038, 9.719, 15.52], [5.989, 9.718, 15.522], [2.029, 6.014, 15.529], [5.997, 6.013, 15.529], [2.052, 2.196, 15.511], [5.976, 2.197, 15.512], [8.028, 0.241, 15.518], [8.026, 4.136, 15.522], [8.027, 7.876, 15.536], [4.014, 7.872, 15.752], [2.005, 4.079, 17.315], [6.026, 4.079, 17.316], [4.016, 5.952, 17.389], [1.982, 7.873, 17.34], [8.029, 5.981, 17.283], [6.048, 7.872, 17.341], [4.016, 9.786, 17.406], [2.008, 0.299, 17.309], [8.029, 9.761, 17.295], [6.024, 0.3, 17.308], [4.015, 2.19, 17.279], [8.029, 2.187, 17.295], [2.002, 2.189, 19.149], [6.029, 2.189, 19.149], [4.015, 4.056, 19.156], [2.002, 5.959, 19.152], [8.029, 4.076, 19.133], [6.029, 5.959, 19.153], [4.016, 7.864, 19.171], [2.002, 9.781, 19.177], [8.029, 7.867, 19.166], [6.029, 9.781, 19.177], [4.016, 0.334, 19.177], [8.029, 0.311, 19.153], [2.01, 4.097, 20.98], [6.026, 4.097, 20.98], [4.018, 5.967, 20.981], [2.011, 7.846, 20.963], [8.032, 5.966, 20.966], [6.026, 7.846, 20.964], [4.018, 9.747, 20.986], [2.01, 0.311, 21.001], [8.032, 9.749, 20.973], [6.027, 0.31, 21.001], [4.018, 2.214, 20.983], [8.031, 2.214, 20.979], [2.011, 2.245, 22.798], [6.026, 2.245, 22.798], [4.019, 4.139, 22.828], [2.011, 5.982, 22.844], [8.032, 4.139, 22.825], [6.026, 5.982, 22.844], [4.018, 7.813, 22.817], [2.011, 9.705, 22.782], [8.032, 7.812, 22.812], [6.027, 9.705, 22.782], [4.019, 0.302, 22.771], [8.033, 0.303, 22.77], [2.015, 4.108, 24.691], [6.029, 4.108, 24.691], [4.022, 5.98, 24.745], [2.015, 7.855, 24.701], [8.035, 5.98, 24.742], [6.029, 7.855, 24.701], [4.022, 9.716, 24.572], [2.015, 0.293, 24.538], [8.036, 9.716, 24.57], [6.029, 0.293, 24.538], [4.022, 2.232, 24.581], [8.035, 2.232, 24.582]]}, "structure_relaxed_in_r2scan": {"lattice_angstrom": [[8.027, 0.0, 0.0], [0.0, 11.351, 0.0], [2.009, 0.895, 42.06]], "species": ["Zn", "Zn", "Zn", "Zn", "Zn", "Zn", "Zn", "Zn", "Zn", "Zn", "Zn", "Zn", "Pt", "Pt", "Pt", "Pt", "Pt", "Pt", "Pt", "Pt", "Pt", "Pt", "Ge", "Ge", "Ge", "Ge", "Ge", "Ge", "Ge", "Ge", "Ge", "Ge", "Ge", "Ge", "Ge", "Ge", "Ge", "Ge", "Ge", "Ge", "Ge", "Ge", "Ge", "Ge", "Ge", "Ge", "Ge", "Ge", "Ge", "Ge", "Ge", "Ge", "Ge", "Ge", "Ge", "Ge", "Ge", "Ge", "Ge", "Ge", "Ge", "Ge", "Ge", "Ge", "Ge", "Ge", "Ge", "Ge", "Ge", "Ge", "Ge", "Ge", "Ge", "Ge", "Ge", "Ge", "Ge", "Ge", "Ge", "Ge", "Ge", "Ge", "Ge", "Ge", "Ge", "Ge", "Ge", "Ge", "Ge", "Ge", "Ge", "Ge", "Ge", "Ge", "Ge", "Ge", "Ge", "Ge", "Ge", "Ge", "Ge", "Ge", "Ge", "Ge", "Ge", "Ge", "Ge", "Ge", "Ge", "Ge", "Ge", "Ge", "Ge", "Ge", "Ge", "Ge", "Ge", "Ge", "Ge", "Ge", "Ge", "Ge", "Ge", "Ge", "Ge", "Ge", "Pt", "Pt", "Pt", "Pt", "Pt", "Pt", "Pt", "Pt", "Pt", "Zn", "Zn", "Zn", "Zn", "Zn", "Zn", "Zn", "Zn", "Zn", "Zn", "Zn", "Zn", "Pt", "Pt", "Pt", "Pt", "Pt", "Pt", "Pt", "Pt", "Pt", "Pt", "Pt", "Pt", "Zn", "Zn", "Zn", "Zn", "Zn", "Zn", "Zn", "Zn", "Zn", "Zn", "Zn", "Zn", "Pt", "Pt", "Pt", "Pt", "Pt", "Pt", "Pt", "Pt", "Pt", "Pt", "Pt", "Pt", "Zn", "Zn", "Zn", "Zn", "Zn", "Zn", "Zn", "Zn", "Zn", "Zn", "Zn", "Zn", "Pt", "Pt", "Pt", "Pt", "Pt", "Pt", "Pt", "Pt", "Pt", "Pt", "Pt", "Pt"], "cartesian_positions_angstrom": [[6.023, 10.755, -15.907], [2.009, 10.748, -15.906], [4.015, 1.238, -15.663], [8.03, 1.237, -15.664], [4.006, 5.075, -15.532], [8.038, 5.075, -15.532], [4.012, 8.928, -15.644], [2.009, 7.028, -15.561], [8.033, 8.928, -15.644], [6.022, 7.035, -15.565], [2.009, 3.135, -15.557], [6.022, 3.129, -15.562], [6.023, 0.863, -13.826], [2.009, 0.866, -13.831], [4.019, 2.982, -13.67], [-0.001, 2.982, -13.67], [6.021, 9.406, -13.739], [2.008, 5.108, -13.586], [2.008, 9.405, -13.738], [4.009, 7.181, -13.666], [8.032, 7.181, -13.666], [6.021, 5.113, -13.626], [4.014, 10.811, -12.92], [8.028, 10.811, -12.921], [2.007, 7.533, -12.243], [6.021, 7.528, -12.254], [6.022, 2.712, -12.207], [2.008, 2.719, -12.216], [4.026, 5.018, -12.172], [-0.01, 5.018, -12.172], [4.014, 0.006, -10.333], [8.028, 0.006, -10.333], [6.021, 1.454, -10.072], [2.008, 1.455, -10.076], [6.021, 7.048, -9.848], [2.007, 7.04, -9.845], [4.019, 5.66, -9.818], [8.023, 5.661, -9.818], [4.012, 10.05, -8.145], [8.029, 10.05, -8.145], [6.02, 2.779, -8.02], [2.007, 2.78, -8.021], [2.007, 8.625, -7.999], [6.02, 8.629, -8.0], [8.027, 4.155, -7.943], [4.015, 4.155, -7.943], [6.02, 7.095, -6.02], [6.02, 1.419, -6.02], [2.007, 7.095, -6.02], [2.007, 1.419, -6.02], [0.0, 0.0, -6.02], [0.0, 5.676, -6.02], [4.013, 0.0, -6.02], [4.013, 5.676, -6.02], [0.0, 9.932, -4.013], [0.0, 4.257, -4.013], [4.013, 9.932, -4.013], [4.013, 4.257, -4.013], [2.007, 2.838, -4.013], [2.007, 8.514, -4.013], [6.02, 2.838, -4.013], [6.02, 8.514, -4.013], [2.007, 1.419, -2.007], [2.007, 7.095, -2.007], [6.02, 1.419, -2.007], [6.02, 7.095, -2.007], [4.013, 5.676, -2.007], [4.013, 0.0, -2.007], [0.0, 5.676, -2.007], [0.0, 0.0, -2.007], [4.013, 4.257, 0.0], [4.013, 9.932, 0.0], [0.0, 4.257, 0.0], [0.0, 9.932, 0.0], [6.02, 8.514, 0.0], [6.02, 2.838, 0.0], [2.007, 8.514, 0.0], [2.007, 2.838, 0.0], [6.02, 7.095, 2.007], [6.02, 1.419, 2.007], [2.007, 7.095, 2.007], [2.007, 1.419, 2.007], [0.0, 0.0, 2.007], [0.0, 5.676, 2.007], [4.013, 0.0, 2.007], [4.013, 5.676, 2.007], [0.0, 9.932, 4.013], [0.0, 4.257, 4.013], [4.013, 9.932, 4.013], [4.013, 4.257, 4.013], [2.007, 2.838, 4.013], [2.007, 8.514, 4.013], [6.02, 2.838, 4.013], [6.02, 8.514, 4.013], [2.007, 1.419, 6.02], [2.007, 7.095, 6.02], [6.02, 1.419, 6.02], [6.02, 7.095, 6.02], [4.013, 5.676, 6.02], [4.013, 0.0, 6.02], [0.0, 5.676, 6.02], [0.0, 0.0, 6.02], [1.934, 2.909, 7.958], [6.094, 2.909, 7.958], [4.014, 4.193, 7.966], [4.014, 9.887, 8.013], [8.028, 9.882, 8.052], [6.014, 8.468, 8.079], [2.014, 8.468, 8.079], [8.027, 4.398, 8.115], [6.142, 1.39, 9.834], [1.892, 1.39, 9.834], [4.016, 0.169, 9.844], [4.015, 5.596, 9.922], [8.03, 11.179, 10.143], [5.944, 7.097, 10.151], [2.086, 7.098, 10.151], [8.028, 5.736, 10.257], [1.87, 2.233, 12.129], [6.165, 2.233, 12.129], [4.018, 4.461, 12.129], [4.018, 11.209, 12.246], [8.031, 10.388, 12.666], [5.671, 7.819, 12.607], [2.363, 7.818, 12.608], [8.031, 5.464, 12.807], [8.03, 7.945, 13.055], [4.018, 2.208, 13.422], [6.063, 4.228, 13.622], [1.972, 4.228, 13.622], [4.016, 9.306, 13.646], [1.965, 0.214, 13.664], [6.07, 0.214, 13.664], [4.017, 6.302, 13.722], [8.031, 2.22, 13.774], [4.017, 0.271, 15.444], [4.017, 4.106, 15.453], [2.031, 9.728, 15.492], [6.004, 9.727, 15.492], [2.029, 6.01, 15.508], [6.006, 6.01, 15.508], [2.071, 2.207, 15.48], [5.964, 2.207, 15.48], [8.031, 0.248, 15.487], [8.031, 4.143, 15.499], [8.031, 7.872, 15.537], [4.018, 7.871, 15.741], [2.013, 4.079, 17.306], [6.022, 4.079, 17.306], [4.018, 5.944, 17.379], [1.988, 7.876, 17.318], [8.031, 5.973, 17.278], [6.047, 7.876, 17.318], [4.018, 9.8, 17.379], [2.012, 0.311, 17.293], [8.031, 9.773, 17.279], [6.023, 0.31, 17.293], [4.018, 2.191, 17.278], [8.031, 2.192, 17.246], [2.002, 2.191, 19.128], [6.033, 2.191, 19.128], [4.018, 4.053, 19.145], [2.003, 5.967, 19.141], [8.031, 4.074, 19.116], [6.033, 5.967, 19.141], [4.018, 7.87, 19.148], [2.004, 9.776, 19.151], [8.031, 7.872, 19.155], [6.032, 9.775, 19.151], [4.018, 0.333, 19.157], [8.031, 0.311, 19.128], [2.01, 4.095, 20.97], [6.026, 4.095, 20.97], [4.018, 5.971, 20.974], [2.014, 7.853, 20.956], [8.031, 5.973, 20.952], [6.022, 7.853, 20.956], [4.018, 9.749, 20.971], [2.011, 0.306, 20.971], [8.031, 9.75, 20.953], [6.026, 0.306, 20.971], [4.018, 2.209, 20.967], [8.032, 2.208, 20.945], [2.011, 2.235, 22.771], [6.026, 2.235, 22.771], [4.018, 4.132, 22.799], [2.007, 5.98, 22.818], [8.032, 4.137, 22.793], [6.03, 5.98, 22.818], [4.019, 7.818, 22.796], [2.008, 9.709, 22.767], [8.032, 7.819, 22.79], [6.029, 9.709, 22.767], [4.018, 0.299, 22.742], [8.032, 0.3, 22.734], [2.01, 4.108, 24.674], [6.026, 4.108, 24.674], [4.018, 5.975, 24.705], [2.012, 7.842, 24.687], [8.032, 5.977, 24.716], [6.025, 7.842, 24.687], [4.018, 9.708, 24.55], [2.011, 0.293, 24.511], [8.032, 9.71, 24.554], [6.026, 0.293, 24.512], [4.018, 2.237, 24.551], [8.031, 2.237, 24.541]]}}, {"contact_face": "(111)", "contact_strains_percent": [-0.1, -6.3], "area_angstrom2": 45.6, "formula": "Ge55Pt26Zn21", "electron_barrier_eV": 0.65, "hole_barrier_eV": -0.0, "interface_energy_J_per_m2": 0.65, "k_mesh": [4, 4, 1], "largest_force_eV_per_angstrom": 0.057, "relaxation_settled": true, "thickest_mixed_layer_angstrom": 1.1, "contact_atoms": 47, "contact_atoms_over_3.6_angstrom_from_the_semiconductors": 28, "structure_from_the_learned_potential": {"lattice_angstrom": [[4.013, 5.676, 0.0], [-4.013, 5.676, 0.0], [-0.742, -3.943, 42.142]], "species": ["Zn", "Zn", "Zn", "Pt", "Pt", "Pt", "Zn", "Zn", "Zn", "Pt", "Pt", "Ge", "Ge", "Pt", "Pt", "Ge", "Ge", "Ge", "Ge", "Ge", "Ge", "Ge", "Ge", "Ge", "Ge", "Ge", "Ge", "Ge", "Ge", "Ge", "Ge", "Ge", "Ge", "Ge", "Ge", "Ge", "Ge", "Ge", "Ge", "Ge", "Ge", "Ge", "Ge", "Ge", "Ge", "Ge", "Ge", "Ge", "Ge", "Ge", "Ge", "Ge", "Ge", "Ge", "Ge", "Ge", "Ge", "Ge", "Ge", "Ge", "Ge", "Ge", "Ge", "Ge", "Ge", "Pt", "Ge", "Ge", "Ge", "Pt", "Pt", "Pt", "Zn", "Zn", "Zn", "Pt", "Pt", "Pt", "Zn", "Zn", "Zn", "Pt", "Pt", "Pt", "Zn", "Zn", "Zn", "Pt", "Pt", "Pt", "Zn", "Zn", "Zn", "Pt", "Pt", "Pt", "Zn", "Zn", "Zn", "Pt", "Pt", "Pt"], "cartesian_positions_angstrom": [[-1.771, 8.089, -18.757], [2.187, 6.166, -18.729], [-1.813, 4.256, -18.667], [-3.25, 6.227, -17.865], [0.698, 4.204, -17.755], [0.648, 8.057, -17.648], [-0.815, 10.066, -16.995], [-0.903, 2.265, -16.935], [-0.882, 6.146, -16.85], [-2.644, 4.579, -15.694], [1.553, 5.822, -15.6], [0.999, 3.366, -15.436], [0.374, 8.029, -15.089], [-1.909, 7.131, -14.392], [-1.207, 2.403, -14.396], [3.814, 5.788, -14.139], [-0.521, 5.055, -14.059], [-1.958, 8.386, -12.216], [-0.061, 9.971, -12.086], [1.988, 8.544, -12.076], [0.047, 4.153, -11.858], [-1.995, 7.072, -10.103], [3.993, 5.675, -10.067], [1.999, 7.114, -10.062], [0.025, 5.687, -9.977], [-2.001, 8.489, -8.065], [2.007, 8.517, -8.036], [-0.005, 9.941, -8.041], [0.012, 4.248, -8.006], [-2.007, 7.095, -6.02], [2.007, 7.095, -6.02], [-4.013, 5.676, -6.02], [0.0, 5.676, -6.02], [0.0, 9.932, -4.013], [0.0, 4.257, -4.013], [-2.007, 8.514, -4.013], [-2.007, 2.838, -4.013], [-2.007, 7.095, -2.007], [2.007, 7.095, -2.007], [-4.013, 5.676, -2.007], [0.0, 5.676, -2.007], [0.0, 9.932, 0.0], [0.0, 4.257, 0.0], [-2.007, 8.514, 0.0], [-2.007, 2.838, 0.0], [-2.007, 7.095, 2.007], [2.007, 7.095, 2.007], [-4.013, 5.676, 2.007], [0.0, 5.676, 2.007], [0.0, 9.932, 4.013], [0.0, 4.257, 4.013], [-2.007, 8.514, 4.013], [-2.007, 2.838, 4.013], [-2.007, 7.095, 6.02], [2.007, 7.095, 6.02], [-4.013, 5.676, 6.02], [0.0, 5.676, 6.02], [2.026, 2.849, 7.981], [0.009, 9.926, 8.011], [0.018, 4.238, 8.033], [2.011, 8.475, 8.142], [-2.048, 7.012, 9.878], [3.919, 5.66, 10.014], [-0.019, 5.614, 10.055], [1.873, 7.258, 10.414], [0.598, 9.542, 11.714], [-1.38, 8.065, 11.967], [-0.24, 4.361, 12.229], [3.77, 5.919, 12.724], [-1.544, 2.284, 12.846], [-1.771, 6.016, 13.377], [1.963, 4.215, 13.43], [0.661, 6.25, 14.25], [0.71, 9.594, 14.324], [0.652, 2.229, 14.35], [-0.873, 4.088, 15.177], [3.106, 6.041, 15.195], [-0.932, 7.92, 15.285], [-2.408, 5.965, 16.133], [1.581, 4.164, 16.163], [1.615, 7.923, 16.2], [0.103, 2.214, 17.039], [0.072, 6.018, 17.05], [0.047, 9.82, 17.044], [2.563, 6.033, 17.998], [-1.431, 4.113, 17.946], [-1.448, 7.91, 17.983], [1.045, 4.125, 18.883], [1.039, 7.929, 18.882], [-2.956, 6.002, 18.872], [-0.465, 2.219, 19.789], [-0.465, 6.02, 19.778], [-0.48, 9.818, 19.803], [2.008, 6.033, 20.725], [-1.971, 4.118, 20.688], [-1.98, 7.904, 20.699], [0.499, 4.105, 21.603], [0.504, 7.932, 21.603], [-3.515, 6.014, 21.596], [-1.011, 2.222, 22.585], [-0.996, 6.001, 22.513], [-1.049, 9.809, 22.543]]}, "structure_relaxed_in_r2scan": {"lattice_angstrom": [[4.013, 5.676, 0.0], [-4.013, 5.676, 0.0], [-0.759, -3.943, 42.06]], "species": ["Zn", "Zn", "Zn", "Pt", "Pt", "Pt", "Zn", "Zn", "Zn", "Pt", "Pt", "Ge", "Ge", "Pt", "Pt", "Ge", "Ge", "Ge", "Ge", "Ge", "Ge", "Ge", "Ge", "Ge", "Ge", "Ge", "Ge", "Ge", "Ge", "Ge", "Ge", "Ge", "Ge", "Ge", "Ge", "Ge", "Ge", "Ge", "Ge", "Ge", "Ge", "Ge", "Ge", "Ge", "Ge", "Ge", "Ge", "Ge", "Ge", "Ge", "Ge", "Ge", "Ge", "Ge", "Ge", "Ge", "Ge", "Ge", "Ge", "Ge", "Ge", "Ge", "Ge", "Ge", "Ge", "Pt", "Ge", "Ge", "Ge", "Pt", "Pt", "Pt", "Zn", "Zn", "Zn", "Pt", "Pt", "Pt", "Zn", "Zn", "Zn", "Pt", "Pt", "Pt", "Zn", "Zn", "Zn", "Pt", "Pt", "Pt", "Zn", "Zn", "Zn", "Pt", "Pt", "Pt", "Zn", "Zn", "Zn", "Pt", "Pt", "Pt"], "cartesian_positions_angstrom": [[-1.776, 8.08, -18.72], [2.188, 6.162, -18.683], [-1.798, 4.259, -18.621], [-3.227, 6.224, -17.805], [0.7, 4.208, -17.732], [0.651, 8.063, -17.623], [-0.81, 10.064, -16.979], [-0.92, 2.244, -16.922], [-0.868, 6.153, -16.828], [-2.603, 4.524, -15.708], [1.579, 5.82, -15.637], [0.955, 3.349, -15.423], [0.368, 7.997, -15.041], [-1.936, 7.116, -14.345], [-1.243, 2.366, -14.364], [3.831, 5.777, -14.16], [-0.548, 5.031, -14.058], [-1.983, 8.387, -12.184], [-0.081, 9.977, -12.083], [1.972, 8.553, -12.047], [0.028, 4.171, -11.839], [-2.0, 7.07, -10.078], [3.992, 5.683, -10.047], [2.0, 7.117, -10.036], [0.023, 5.704, -9.949], [-2.001, 8.496, -8.056], [2.005, 8.526, -8.031], [-0.007, 9.944, -8.037], [0.009, 4.248, -8.0], [-2.007, 7.095, -6.02], [2.007, 7.095, -6.02], [-4.013, 5.676, -6.02], [0.0, 5.676, -6.02], [0.0, 9.932, -4.013], [0.0, 4.257, -4.013], [-2.007, 8.514, -4.013], [-2.007, 2.838, -4.013], [-2.007, 7.095, -2.007], [2.007, 7.095, -2.007], [-4.013, 5.676, -2.007], [0.0, 5.676, -2.007], [0.0, 9.932, 0.0], [0.0, 4.257, 0.0], [-2.007, 8.514, 0.0], [-2.007, 2.838, 0.0], [-2.007, 7.095, 2.007], [2.007, 7.095, 2.007], [-4.013, 5.676, 2.007], [0.0, 5.676, 2.007], [0.0, 9.932, 4.013], [0.0, 4.257, 4.013], [-2.007, 8.514, 4.013], [-2.007, 2.838, 4.013], [-2.007, 7.095, 6.02], [2.007, 7.095, 6.02], [-4.013, 5.676, 6.02], [0.0, 5.676, 6.02], [2.048, 2.843, 7.971], [0.035, 9.913, 7.994], [0.044, 4.241, 8.027], [2.044, 8.476, 8.14], [-1.996, 7.018, 9.878], [3.98, 5.645, 9.996], [0.033, 5.619, 10.056], [1.955, 7.21, 10.376], [0.554, 9.616, 11.78], [-1.384, 8.075, 12.006], [-0.255, 4.397, 12.25], [3.702, 5.959, 12.77], [-1.591, 2.324, 12.762], [-1.815, 6.015, 13.388], [1.925, 4.23, 13.459], [0.663, 6.326, 14.189], [0.679, 9.603, 14.376], [0.609, 2.234, 14.348], [-0.904, 4.091, 15.151], [3.078, 6.041, 15.219], [-0.981, 7.92, 15.27], [-2.428, 5.963, 16.129], [1.554, 4.165, 16.151], [1.601, 7.929, 16.179], [0.089, 2.223, 17.029], [0.061, 6.028, 17.019], [0.039, 9.81, 17.04], [2.55, 6.03, 17.978], [-1.44, 4.124, 17.93], [-1.454, 7.911, 17.97], [1.038, 4.125, 18.868], [1.034, 7.928, 18.866], [-2.965, 6.016, 18.844], [-0.474, 2.223, 19.772], [-0.479, 6.016, 19.745], [-0.483, 9.824, 19.777], [1.994, 6.031, 20.7], [-1.986, 4.126, 20.664], [-1.983, 7.901, 20.679], [0.493, 4.11, 21.57], [0.493, 7.93, 21.579], [-3.527, 6.01, 21.566], [-1.02, 2.225, 22.518], [-1.007, 6.002, 22.485], [-1.063, 9.798, 22.505]]}}], "notes_on_the_results": {"notes": ["at electron barriers under 0.28 eV the Fermi level is inside r²SCAN's own conduction band, whose electrons may hold the barrier up", "at hole barriers under 0.02 eV the Fermi level is inside r²SCAN's own valence band, whose holes may hold the barrier up", "the search could add or remove atoms at the chemical potentials given, as if from a reservoir, and the interface energy includes what that gained; had the two crystals been their only source, with pure elements left over, the same cells would give 1.07 J/m², or less if those elements reacted in turn"]}, "run_times": ["structure search with the learned potential PET-MAD, 5 runs (102 to 207 atoms): 562 to 940 s each on 16 vCPUs (AMD EPYC).", "r²SCAN relaxation in our DFT code, 2 runs (102 to 148 atoms): 78 to 359 s each on 16 vCPUs (AMD EPYC).", "r²SCAN single point in our DFT code (148 atoms): 1,134 s on 16 vCPUs (AMD EPYC).", "r²SCAN relaxation in our DFT code, 2 runs (185 to 207 atoms): 235 to 437 s each on 60 vCPUs (AMD EPYC).", "r²SCAN single point in our DFT code, 2 runs (185 to 207 atoms): 133 to 212 s each on 60 vCPUs (AMD EPYC).", "r²SCAN single point in our DFT code (102 atoms): 222 s on 16 vCPUs (Intel Xeon)."]}